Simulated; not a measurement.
{"formula": "Ti2RhPtAl2", "space_group": "P-6m2", "property": "Bader charges", "method": {"name": "r²SCAN, with Bader's analysis of the density", "program": "our DFT code", "known_error": "In our tests on over 100 crystals, our DFT code's and VASP's mean charges of an element differed by 0.01 e in the median, and by about 0.3 e at most, in perchlorates, where our DFT code's match a calculation with all the electrons."}, "notes": ["Sites are numbered by element in the order of the structure's list, and are given only where an element's atoms differ by 0.05 e or more.", "A Bader charge is not an oxidation state: in a salt it's usually smaller, and in an alloy it also counts how the atoms share the space.", "Our own script averages the atoms' charges, and gives any maximum of the density on a bond between two like atoms of a non-metal or metalloid to those atoms.", "Electrons between the atoms, as in an electride, count as an atom's unless the density has a maximum there.", "The values leave out spin–orbit coupling."], "caution": "The crystal's structure or ground state is in some doubt; see the notes after the results.", "values": {"mean_charges_e": {"Ti": 1.25, "Rh": -2.67, "Pt": -2.99, "Al": 1.58}, "charges_of_unlike_sites_e": {"Al1": 1.68, "Al2": 1.49}, "mean_basin_volumes_Å3": {"Ti": 10.5, "Rh": 25.6, "Pt": 28.3, "Al": 7.5}}, "structure": {"cell": {"a": 4.41, "c": 5.34}, "sites": [["Ti", "2g", 0, 0, 0.2406], ["Rh", "1c", "1/3", "2/3", 0], ["Pt", "1f", "2/3", "1/3", 0.5], ["Al", "1d", "1/3", "2/3", 0.5], ["Al", "1e", "2/3", "1/3", 0]], "relaxed_in": "r²SCAN", "starting_structure": "a calculated one from the Open Quantum Materials Database"}, "ground_state": {"method": "r²SCAN", "program": "our DFT code", "energy_above_hull_meV_per_atom": 48, "magnetic_order": "ferrimagnetic"}, "notes_on_the_results": {"notes": ["The remaining notes are on the crystal's structure and ground state.", "Only some starts reach its moments, and DFT often gives such a metal moments that the real one lacks, so this one's may not be real.", "In its magnetic order, a distortion shifts atoms by up to 0.02 Å, which is averaged out in the structure that is given."]}, "run_times": {"this_property": ["Our DFT code, r²SCAN single point with Bader charges (12 atoms, 864 k-points, spin-polarised): 89 s on 16 vCPUs (AMD EPYC)."]}}